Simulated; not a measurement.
{"material": "amorphous SiO₂/largely crystalline HfO₂ with an oxide layer of 75% Ce and 25% Ac", "family": "dipole layers between amorphous silica and largely crystalline hafnia", "design": {"dopant": "Ac", "codopant": "Ce", "share": 75}, "added_cations_1e14_per_cm2": {"Ac": 1.81, "Ce": 5.44}, "method": "Learned potentials made this structure. NEP89 quenched the two films, and PET-MAD relaxed them, and then, with every mass set to 25 u, melted the middle of the stack at 5000 K, held it at 3200 K for 4.5 ps, cooled it to 1400 K in 9 ps and then to 100 K, and relaxed it. r²SCAN at 500 eV (PAW, Γ point, dipole correction) then relaxed it for up to 12 steps, towards 0.12 eV/Å. Atoms tagged 0 stayed where the potentials put them, and those tagged 2 moved as one body. The undoped stacks' and crystalline oxides' values were calculated beforehand in the DFT code, with the same PAW files. A threshold shift is the vacuum step of a blank, which is the same stack with a layer of HfO₂, less this stack's.", "check_against_measurements": "This method missed its check: for six elements, differences between mean shifts were 0.32 V off, where 0.25 was allowed and predicting no change gives 0.44. That supports a large change's direction, and not its size. The other quantities are unchecked. No measured shift was compared for Ac. No measured shift was compared for Ce.", "limits": "There is no silicon channel, gate metal or fixed charge, and the layer was put at the interface by hand. The potentials have no explicit long-range electrostatics. PET-MAD's energies favour large dipoles more than r²SCAN's do, so it probably exaggerates differences between layers. The slab's free faces can set its gap. The melt's height is fixed by an assumed volume for each oxide, which the added thickness mostly repeats.", "note": "This is one small glass. Its step scatters from glass to glass by 0.6 to 1.2 V, depending on the layer, so only the mean of many is a prediction. A state's shares are as the DFT code divides it among the atoms, and another division would give other shares.", "zero_of_the_shifts": "The blank only adds HfO₂ to HfO₂, which should shift nothing, yet its vacuum step lies 0.26 ± 0.05 V from that of the stack with no layer, for an unknown cause. So the zero of these shifts is unsure by about that much, and those from the blank were mostly more negative than the measured ones.", "threshold_shift_of_all_cells_V": {"mean": -0.595, "standard_error": 0.069, "cells": 121, "mean_from_the_stack_with_no_layer": -0.328}, "r2SCAN": {"vacuum_step_hafnia_less_silica_eV": -0.646, "slab_gap_eV": 1.606, "highest_filled_state_shares": {"O": 0.95, "Si": 0.0, "Hf": 0.05, "Ac": 0.0, "Ce": 0.0}, "lowest_empty_state_shares": {"O": 0.03, "Si": 0.0, "Hf": 0.0, "Ac": 0.0, "Ce": 0.97}, "threshold_shift_V": -0.903, "largest_force_left_eV_per_angstrom": 0.103, "dopants": {"Ac": {"effective_coordination_number": 5.73, "oxygen_bond_angstrom": 2.535, "share_of_its_oxygens_on_Si": 0.18, "share_of_its_oxygens_on_Hf": 0.64}, "Ce": {"effective_coordination_number": 5.41, "oxygen_bond_angstrom": 2.26, "share_of_its_oxygens_on_Si": 0.46, "share_of_its_oxygens_on_Hf": 0.43}}, "Si_O_Si_bridges": 42, "oxygens_on_one_Si": 12, "O_O_bonds": 0}, "structure_from_the_learned_potentials": {"cell_angstrom": [10.5, 10.5, 30.0], "elements": "O O Si O O O O O O O Si O O O Si Si O O Si Si O O Si Si O O Si O Si Si O Si Si Si Si Si O Si Si O Si O Si O O O O O Si O O O O O O Si O O O O O O O Si O O Si O O O O O Hf O O Hf O O O O O Hf Hf Hf O Hf O O O O Hf O O O Hf O O Hf Hf O O O O O O O Hf O O O Hf Hf Hf O O O O O O O O Hf O O O Hf Hf Hf O Hf O Hf O O Hf O O O O Hf Hf Hf O O O O O O O O Ac O Ce O Ce Ce O Ac O O O O Ce O O Ce Ce", "tags": "01011101001011010000100101111100011100000000010100001111011111011111100021121221221111222221221111221121121221112112212122112112122221121122122111111111111111111111111", "positions_angstrom": [[8.918, 8.432, 8.578], [1.491, 8.566, 12.536], [9.775, 1.052, 7.345], [8.009, 10.175, 10.296], [3.197, 7.809, 14.447], [5.715, 0.581, 11.215], [4.837, 8.443, 8.176], [0.858, 6.692, 14.278], [6.283, 1.078, 8.792], [0.777, 1.049, 6.757], [5.879, 7.39, 11.399], [5.702, 6.305, 5.748], [0.59, 0.238, 11.256], [5.001, 6.678, 10.205], [7.134, 6.383, 6.62], [0.175, 9.356, 12.025], [3.78, 4.45, 5.493], [2.109, 9.531, 5.632], [1.842, 8.138, 6.474], [5.511, 2.351, 8.147], [5.048, 8.706, 11.882], [2.535, 3.349, 7.447], [4.111, 5.93, 6.144], [8.692, 3.409, 10.619], [6.579, 3.515, 7.924], [4.278, 4.028, 12.034], [0.402, 1.436, 10.197], [7.287, 2.824, 13.648], [2.097, 7.278, 13.379], [8.519, 8.643, 10.121], [4.159, 5.885, 7.768], [8.142, 3.76, 7.646], [2.794, 3.078, 9.016], [9.1, 9.241, 14.697], [2.787, 4.588, 11.74], [0.851, 3.364, 13.949], [8.94, 2.442, 7.045], [2.239, 0.499, 6.331], [9.228, 8.556, 6.988], [8.087, 7.658, 6.218], [5.133, 6.892, 8.611], [8.111, 5.044, 6.621], [3.501, 2.99, 6.182], [4.367, 2.756, 9.215], [4.866, 2.257, 6.672], [9.872, 8.421, 10.962], [2.849, 6.98, 5.825], [8.292, 4.464, 11.774], [3.508, 9.333, 8.506], [3.264, 0.193, 7.612], [6.653, 6.576, 8.162], [2.259, 8.384, 8.043], [1.303, 4.096, 15.359], [2.572, 6.132, 12.266], [3.742, 0.496, 12.626], [4.373, 10.112, 11.461], [0.204, 7.961, 6.53], [2.494, 4.3, 10.124], [7.541, 2.262, 10.724], [5.333, 8.801, 16.314], [6.092, 6.593, 12.767], [9.606, 9.666, 13.208], [8.663, 4.085, 9.157], [6.958, 0.854, 10.228], [3.571, 9.823, 10.054], [7.311, 7.742, 10.698], [8.232, 4.088, 13.373], [1.82, 1.889, 9.554], [10.129, 2.699, 10.887], [9.102, 10.183, 6.736], [2.8, 1.732, 5.4], [9.939, 0.973, 8.964], [10.343, 7.942, 24.174], [3.332, 2.248, 18.975], [10.323, 2.246, 18.811], [6.842, 2.694, 24.176], [8.612, 7.795, 20.669], [1.595, 3.988, 24.548], [3.342, 1.219, 22.786], [1.643, 7.779, 20.746], [10.341, 9.194, 22.59], [3.343, 2.693, 24.174], [5.049, 1.102, 19.298], [10.346, 8.901, 20.46], [10.426, 7.524, 18.877], [8.701, 6.306, 19.171], [8.593, 1.548, 24.6], [3.342, 6.47, 22.788], [6.844, 6.469, 22.788], [8.591, 9.237, 24.548], [8.593, 5.357, 23.075], [8.516, 10.302, 20.891], [10.344, 6.472, 22.784], [1.592, 1.546, 24.598], [1.558, 1.052, 19.258], [5.101, 5.043, 20.765], [5.208, 4.047, 17.528], [10.345, 3.681, 20.461], [3.343, 7.943, 24.175], [5.092, 1.547, 24.6], [1.606, 10.315, 20.927], [7.574, 9.81, 15.023], [10.342, 1.22, 22.787], [1.745, 1.024, 17.122], [10.465, 5.014, 18.958], [5.093, 6.797, 24.6], [8.61, 1.077, 19.286], [6.842, 9.192, 22.591], [10.342, 3.944, 22.594], [6.948, 7.421, 18.845], [6.808, 8.791, 20.438], [6.588, 10.298, 16.792], [6.844, 7.942, 24.175], [10.35, 10.279, 19.005], [8.637, 2.559, 20.723], [5.088, 3.988, 24.549], [8.589, 3.989, 24.55], [5.061, 2.544, 20.771], [6.843, 1.22, 22.788], [5.094, 10.294, 20.911], [8.595, 6.796, 24.6], [5.092, 0.107, 23.075], [5.886, 6.11, 16.308], [1.563, 2.563, 20.684], [3.342, 3.943, 22.59], [3.342, 3.708, 20.479], [6.843, 3.65, 20.496], [1.591, 0.107, 23.073], [7.168, 4.85, 18.883], [5.092, 5.357, 23.076], [5.092, 9.237, 24.548], [8.591, 0.108, 23.075], [6.842, 3.942, 22.592], [3.319, 10.213, 18.933], [3.34, 8.9, 20.452], [1.591, 9.238, 24.546], [5.08, 0.997, 17.122], [8.643, 5.097, 20.925], [3.343, 9.192, 22.591], [10.343, 2.693, 24.176], [1.559, 6.326, 19.326], [1.592, 5.358, 23.076], [1.591, 6.797, 24.6], [7.797, 5.212, 14.484], [8.768, 7.647, 14.798], [0.662, 1.816, 14.34], [6.83, 2.168, 19.035], [3.036, 7.572, 18.454], [3.052, 4.932, 18.823], [10.223, 9.785, 15.732], [2.976, 9.162, 16.442], [6.73, 10.095, 18.848], [5.149, 2.341, 12.95], [1.802, 3.653, 12.679], [10.232, 1.451, 16.28], [6.446, 7.291, 14.774], [4.601, 2.664, 14.801], [3.238, 3.099, 16.632], [8.66, 6.008, 17.087], [5.003, 7.77, 20.44], [9.862, 4.037, 13.688], [8.311, 0.901, 17.213], [7.112, 4.058, 16.647], [1.622, 5.094, 20.978], [9.061, 3.445, 16.284], [5.138, 6.178, 18.663], [9.957, 5.73, 15.517]]}, "structure_after_r2SCAN": {"cell_angstrom": [10.5, 10.5, 30.0], "elements": "O O Si O O O O O O O Si O O O Si Si O O Si Si O O Si Si O O Si O Si Si O Si Si Si Si Si O Si Si O Si O Si O O O O O Si O O O O O O Si O O O O O O O Si O O Si O O O O O Hf O O Hf O O O O O Hf Hf Hf O Hf O O O O Hf O O O Hf O O Hf Hf O O O O O O O Hf O O O Hf Hf Hf O O O O O O O O Hf O O O Hf Hf Hf O Hf O Hf O O Hf O O O O Hf Hf Hf O O O O O O O O Ac O Ce O Ce Ce O Ac O O O O Ce O O Ce Ce", "tags": "01011101001011010000100101111100011100000000010100001111011111011111100021121221221111222221221111221121121221112112212122112112122221121122122111111111111111111111111", "positions_angstrom": [[8.918, 8.432, 8.578], [1.467, 8.474, 12.54], [9.775, 1.052, 7.345], [8.038, 10.137, 10.301], [3.432, 7.71, 14.187], [5.749, 0.549, 11.192], [4.837, 8.443, 8.176], [1.088, 6.724, 14.523], [6.283, 1.078, 8.792], [0.777, 1.049, 6.757], [5.881, 7.362, 11.374], [5.702, 6.305, 5.748], [0.634, 0.159, 11.2], [4.98, 6.67, 10.194], [7.134, 6.383, 6.62], [0.192, 9.278, 11.958], [3.78, 4.45, 5.493], [2.109, 9.531, 5.632], [1.842, 8.138, 6.474], [5.511, 2.351, 8.147], [5.088, 8.692, 11.865], [2.535, 3.349, 7.447], [4.111, 5.93, 6.144], [8.704, 3.364, 10.583], [6.579, 3.515, 7.924], [4.29, 4.022, 12.029], [0.422, 1.399, 10.192], [7.481, 2.569, 13.459], [2.151, 7.197, 13.362], [8.534, 8.6, 10.118], [4.159, 5.885, 7.768], [8.142, 3.76, 7.646], [2.794, 3.078, 9.016], [9.041, 8.964, 14.472], [2.78, 4.519, 11.695], [0.833, 3.223, 13.779], [8.94, 2.442, 7.045], [2.239, 0.499, 6.331], [9.228, 8.556, 6.988], [8.087, 7.658, 6.218], [5.133, 6.892, 8.611], [8.111, 5.044, 6.621], [3.501, 2.99, 6.182], [4.367, 2.756, 9.215], [4.866, 2.257, 6.672], [9.915, 8.328, 10.894], [2.849, 6.98, 5.825], [8.252, 4.427, 11.706], [3.508, 9.333, 8.506], [3.264, 0.193, 7.612], [6.653, 6.576, 8.162], [2.259, 8.384, 8.043], [1.321, 3.915, 15.177], [2.456, 6.022, 12.238], [3.82, 0.527, 12.616], [4.409, 10.092, 11.457], [0.204, 7.961, 6.53], [2.502, 4.31, 10.08], [7.55, 2.226, 10.672], [5.38, 8.354, 16.231], [6.074, 6.484, 12.686], [9.55, 9.606, 13.064], [8.663, 4.085, 9.157], [6.988, 0.809, 10.199], [3.583, 9.821, 10.059], [7.316, 7.711, 10.681], [8.28, 3.942, 13.264], [1.833, 1.881, 9.559], [10.13, 2.651, 10.889], [9.102, 10.183, 6.736], [2.8, 1.732, 5.4], [9.939, 0.973, 8.964], [10.26, 7.552, 23.822], [3.237, 1.882, 18.662], [10.222, 1.911, 18.46], [6.759, 2.304, 23.824], [8.549, 7.434, 20.35], [1.512, 3.597, 24.196], [3.259, 0.829, 22.434], [1.537, 7.407, 20.439], [10.258, 8.803, 22.238], [3.259, 2.302, 23.822], [4.944, 0.748, 18.998], [10.261, 8.557, 20.114], [10.355, 7.193, 18.517], [8.614, 5.98, 18.856], [8.51, 1.158, 24.248], [3.259, 6.08, 22.436], [6.76, 6.079, 22.436], [8.508, 8.847, 24.196], [8.51, 4.966, 22.723], [8.434, 9.932, 20.552], [10.26, 6.081, 22.432], [1.508, 1.156, 24.246], [1.462, 0.707, 18.938], [5.015, 4.676, 20.412], [5.129, 3.615, 17.509], [10.244, 3.335, 20.097], [3.26, 7.553, 23.823], [5.009, 1.156, 24.248], [1.51, 9.941, 20.575], [7.466, 9.393, 14.778], [10.259, 0.83, 22.436], [1.67, 0.736, 16.808], [10.367, 4.683, 18.569], [5.01, 6.406, 24.248], [8.516, 0.726, 18.967], [6.758, 8.802, 22.24], [10.258, 3.554, 22.242], [6.852, 7.058, 18.574], [6.726, 8.427, 20.121], [6.51, 9.983, 16.518], [6.761, 7.552, 23.823], [10.245, 9.951, 18.661], [8.549, 2.193, 20.379], [5.005, 3.597, 24.197], [8.506, 3.599, 24.198], [4.959, 2.175, 20.448], [6.76, 0.83, 22.436], [5.025, 9.923, 20.565], [8.512, 6.406, 24.248], [5.009, -0.284, 22.723], [5.706, 5.623, 16.124], [1.458, 2.207, 20.338], [3.259, 3.553, 22.238], [3.248, 3.353, 20.128], [6.745, 3.288, 20.139], [1.508, -0.283, 22.721], [7.18, 4.471, 18.523], [5.009, 4.967, 22.724], [5.008, 8.847, 24.196], [8.508, -0.282, 22.723], [6.759, 3.552, 22.24], [3.23, 9.865, 18.631], [3.246, 8.509, 20.122], [1.507, 8.847, 24.194], [4.922, 0.588, 16.77], [8.573, 4.728, 20.582], [3.259, 8.801, 22.239], [10.259, 2.303, 23.824], [1.468, 5.98, 19.006], [1.508, 4.967, 22.724], [1.508, 6.406, 24.248], [7.714, 4.975, 14.365], [8.845, 7.354, 14.422], [0.56, 1.677, 14.08], [6.725, 1.789, 18.726], [2.984, 7.22, 18.216], [2.914, 4.568, 18.456], [10.064, 9.533, 15.58], [2.952, 8.898, 16.252], [6.696, 9.752, 18.526], [5.282, 2.336, 12.843], [1.828, 3.482, 12.541], [10.141, 1.217, 16.021], [6.45, 6.968, 14.735], [5.094, 2.761, 14.802], [3.222, 2.786, 16.369], [8.473, 5.902, 16.762], [4.921, 7.406, 20.141], [9.91, 4.021, 13.524], [8.149, 0.714, 16.853], [6.952, 3.604, 16.363], [1.521, 4.722, 20.62], [9.026, 3.234, 16.037], [5.036, 5.822, 18.35], [9.952, 5.564, 15.425]]}, "run_times": ["melt and quench of 2 cells with the learned potential PET-MAD, 64 runs (167 atoms): 2,176 to 5,663 s each on 4 vCPUs (AMD EPYC, Intel Xeon).", "r²SCAN relaxation, 126 runs (167 atoms): 623 to 8,731 s each on 16 vCPUs (AMD EPYC, Intel Xeon).", "HSE06 single point, 4 runs (167 atoms): 1,169 to 1,828 s each on 16 vCPUs (AMD EPYC, Intel Xeon).", "r²SCAN relaxation, with no result as it passed its time limit: 21,604 s on 16 vCPUs (Intel Xeon)."]}